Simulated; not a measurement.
{"formula": "YbHCl", "space_group": "P4/nmm", "property": "infrared spectrum", "method": {"name": "r²SCAN, from the harmonic vibrations at Γ and the Born charges", "program": "dft", "known_error": "In our tests of r²SCAN on 200 measured infrared and Raman lines of 41 crystals, half of the frequencies were within 1.6% and nine in ten within 7%, soft ones worst, but no intensity was compared with a measurement."}, "notes": ["By symmetry, the optical modes are 2A1g + B1g + 3Eg, seen in Raman spectra alone; and 2A2u + 2Eu, seen in infrared spectra alone.", "Only a few kinds of bond are examined in naming a mode's motion, so it may also stretch others.", "The lines are at their harmonic, transverse frequencies. Stability away from Γ wasn't calculated. Intensities are areas, averaged over directions and for a mole of the formula as it's written. A relative one has the largest as 100, and is null where symmetry forbids the line. Brackets give the direction of the field that is absorbed. Only the main shares of the kinetic energy are given.", "The remaining notes are on the crystal's structure and ground state.", "r²SCAN binds trivalent Yb too weakly, by about 0.6 eV for each Yb atom beyond its usual error, and divalent YbCl₂ by 0.4, in our tests against measurement.", "r²SCAN puts ytterbium's filled 4f states too high, so the real gap may be much wider than r²SCAN's.", "The ground state's two gaps alone don't show whether spin–orbit coupling has inverted the bands.", "With spin–orbit coupling a gap in r²SCAN is usually too narrow, unless the bands are inverted, so it needn't be nearer the real one than the gap without."], "caution": "Some of these results are doubtful; see the notes after them.", "values": {"infrared_active_lines": 4, "strongest_line_cm-1": 868, "its_intensity_km_per_mol": 1334, "total_intensity_km_per_mol": 2105, "highest_polar_longitudinal_frequency_cm-1": 1101, "lines": [{"frequency_cm-1": 79, "symmetry": "Eg", "relative_intensity": null, "raman_active": true, "kinetic_energy": "Yb 95%"}, {"frequency_cm-1": 97, "symmetry": "A1g", "relative_intensity": null, "raman_active": true, "kinetic_energy": "Yb 95%"}, {"frequency_cm-1": 120, "symmetry": "A2u (∥ c)", "relative_intensity": 6, "raman_active": false, "kinetic_energy": "Cl 83%, Yb 17%"}, {"frequency_cm-1": 152, "symmetry": "Eu (⊥ c)", "relative_intensity": 10, "raman_active": false, "kinetic_energy": "Cl 83%, Yb 17%"}, {"frequency_cm-1": 198, "symmetry": "Eg", "relative_intensity": null, "raman_active": true, "kinetic_energy": "Cl 95%"}, {"frequency_cm-1": 208, "symmetry": "A1g", "relative_intensity": null, "raman_active": true, "kinetic_energy": "Cl 95%"}, {"frequency_cm-1": 868, "symmetry": "Eu (⊥ c)", "relative_intensity": 100, "raman_active": false, "kinetic_energy": "H 100%", "motion": "stretches Yb–H"}, {"frequency_cm-1": 996, "symmetry": "B1g", "relative_intensity": null, "raman_active": true, "kinetic_energy": "H 100%", "motion": "stretches Yb–H"}, {"frequency_cm-1": 1026, "symmetry": "Eg", "relative_intensity": null, "raman_active": true, "kinetic_energy": "H 100%", "motion": "stretches Yb–H"}, {"frequency_cm-1": 1049, "symmetry": "A2u (∥ c)", "relative_intensity": 41, "raman_active": false, "kinetic_energy": "H 99%", "motion": "stretches Yb–H"}]}, "structure": {"origin_choice": 2, "cell": {"a": 3.76, "c": 6.861}, "sites": [["Yb", "2c", 0.25, 0.25, 0.1918], ["H", "2a", 0.75, 0.25, 0], ["Cl", "2c", 0.25, 0.25, 0.651]], "relaxed_in": "r²SCAN", "starting_structure": "a calculated one from the Materials Project"}, "ground_state": {"method": "r²SCAN", "program": "dft", "energy_above_hull_meV_per_atom": 0, "magnetic_order": "none"}, "notes_on_the_results": {"notes": ["The Born charges, as means over directions and each element's atoms, are 2.09 for Yb, −0.81 for H and −1.28 for Cl.", "Spin–orbit coupling more than halves the gap in r²SCAN, so these values, which leave it out, may be far off."]}, "run_times": {"this_property": ["r²SCAN DFPT Γ-point phonons, permittivity and Born charges with their ground state (6 atoms, 384 k-points, 1,536-point k-mesh for the field's response in a reduced basis, 3,240-point k-mesh for the sum of the electric susceptibility): 2.5 min on 16 vCPUs (AMD EPYC)."]}}